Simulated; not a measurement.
{"formula": "Ni2Sn5", "space_group": "C2/c", "property": "Bader charges", "method": {"name": "r²SCAN, with Bader's analysis of the density", "program": "our DFT code", "known_error": "In our tests on over 100 crystals, our DFT code's and VASP's mean charges of an element differed by 0.01 e in the median, and by about 0.3 e at most, in perchlorates, where our DFT code's match a calculation with all the electrons."}, "notes": ["Sites are numbered by element in the order of the structure's list, and are given only where an element's atoms differ by 0.05 e or more.", "A Bader charge is not an oxidation state: in a salt it's usually smaller, and in an alloy it also counts how the atoms share the space.", "Our own script averages the atoms' charges, and gives any maximum of the density on a bond between two like atoms of a non-metal or metalloid to those atoms.", "Electrons between the atoms, as in an electride, count as an atom's unless the density has a maximum there.", "The values leave out spin–orbit coupling.", "The remaining notes are on the crystal's structure and ground state.", "r²SCAN puts grey tin, the reference for Sn, about 0.1 eV per atom too far below white tin, the metal (against the real difference in Mehl et al., arXiv:2010.07168). So a metal's formation energy can be about 0.1 eV too high for each Sn atom, as our fit to measured intermetallics also finds, with a wide scatter. That changes its energy above the hull only where elemental Sn is a competing phase."], "values": {"mean_charges_e": {"Ni": -0.49, "Sn": 0.19}, "charges_of_unlike_sites_e": {"Sn1": 0.24, "Sn2": 0.18, "Sn3": 0.18}, "mean_basin_volumes_Å3": {"Ni": 15.3, "Sn": 22.8}}, "structure": {"cell": {"a": 14.193, "b": 6.568, "c": 6.394, "beta": 103.98}, "sites": [["Ni", "8f", 0.1145, 0.2348, 0.0979], ["Sn", "4e", 0, 0.9432, 0.25], ["Sn", "8f", 0.0904, 0.3924, 0.4562], ["Sn", "8f", 0.2108, 0.1056, 0.7888]], "relaxed_in": "r²SCAN", "starting_structure": "a calculated one from the Alexandria database"}, "ground_state": {"method": "r²SCAN", "program": "our DFT code", "energy_above_hull_meV_per_atom": 138, "magnetic_order": "none"}, "run_times": {"this_property": ["Our DFT code, r²SCAN single point with Bader charges (14 atoms, 336 k-points): 27 s on 16 vCPUs (Intel Xeon)."]}}